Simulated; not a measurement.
{"formula": "Ti5TaO12", "space_group": "C2/m", "property": "surface energy and work function", "of": {"face": "(1 1 -1)", "terminations": ["3 O, with 3 Ti at 0.91 Å beneath it as cut", "3 O, with Ti2Ta at 0.91 Å beneath it as cut"]}, "method": {"name": "r²SCAN on a slab", "program": "dft", "known_error": "In our r²SCAN tests on four faces of Fe and Ni, work functions were 0.25 to 1.0 eV too low, and Fe's mean surface energy matched measurement; other magnets' are untested."}, "notes": ["The slab was started in the crystal's magnetic order, and no other was tried at the face.", "The surface stress is rough: in our test on one face of a metal, it went from 0.8 to 1.9 N/m with the mesh and the thickness.", "The cut breaks 12.1 Ti–O (1.98 to 2.00 Å) and 2.4 Ta–O (2.00 Å) bonds per nm², for the two new faces together.", "The slab's two sides differ, so its energy and stress are their means, and any pair of numbers is in the order of the terminations.", "The slab's atoms weren't shaken in DFT, so any distortion that orders the orbitals at the face may have been missed. In our tests with a U on six faces whose ions have a choice of orbitals, shaking lowered two surface energies, by 12 and 23%.", "The slab is bare and stoichiometric. A learned potential (PET-OMat) chose its cut and starting positions, from which r²SCAN relaxed it, with its middle held. A reconstruction may have been missed, and no other thickness was tried.", "The values leave out spin–orbit coupling.", "The remaining notes are on the crystal's structure and ground state.", "Without a U, r²SCAN can turn an insulating oxide or halide with moments into a metal.", "r²SCAN can give a metal moments that are too large, or that the real one lacks, and can choose the wrong order."], "caution": "Some of these results are doubtful; see the notes after them.", "structure": {"cell": {"a": 8.843, "b": 6.575, "c": 7.187, "beta": 113.16}, "sites": [["Ti", "2a", 0, 0, 0], ["Ti", "4i", 0.3381, 0, 0.3262], ["Ti", "4i", 0.34, 0, 0.8384], ["Ta", "2c", 0, 0, 0.5], ["O", "4g", 0, 0.3031, 0], ["O", "4i", 0.1023, 0, 0.2972], ["O", "4i", 0.2315, 0, 0.0356], ["O", "4i", 0.4338, 0, 0.6291], ["O", "8j", 0.1666, 0.1972, 0.6673]], "relaxed_in": "r²SCAN", "starting_structure": "a guess, made by putting other elements into another crystal's structure, and relaxing or resizing it with learned potentials", "slab": {"atoms": 54, "thickness_A": 13.9, "surface_cell": {"a": 5.51, "b": 7.55, "gamma": 84.8}}}, "values": {"mean_surface_energy_J_per_m2": 1.0, "work_function_eV": [5.25, 4.9], "mean_tensile_surface_stress_averaged_over_directions_N_per_m": 0.4, "outer_atoms_move_out_from_slab_middle_A": [{"O": 0.04}, {"O": 0.06}]}, "ground_state": {"method": "r²SCAN", "program": "dft", "energy_above_hull_meV_per_atom": 6, "magnetic_order": "ferromagnetic", "kind_of_order_is_decided_in_this_method": false}, "notes_on_the_results": {"notes": ["In r²SCAN+U (U = 1.4 eV on Ti) the crystal has a gap of 0.09 eV. Here it's relaxed and cut without the U, which our slabs keep only for closed shells, or for magnets with a clear gap. The slab's d or f electrons may still have settled in other orbitals than the crystal's, which isn't checked directly.", "The remaining notes are on the crystal's structure and ground state.", "The magnetic order is undecided, since the lowest states are too close to rank with confidence.", "The ground state's Fermi level lies about 0.3 eV above a gap of about 2.3 eV, with 1 electron between them for every 18 atoms."]}, "run_times": {"this_property": ["The learned potential PET-OMat, first guess at the structure, which DFT may not use (18 atoms): 8 s on 4 vCPUs (AMD EPYC).", "The learned potential PET-OMat, screening and relaxations of candidate slabs, 4 runs: from 46 s (at most 96 atoms, 1 face) to 4.5 min (at most 96 atoms, 14 faces) on 16 vCPUs, summing to 12 min.", "r²SCAN relaxation in a fixed cell, 3 runs (spin-polarised, cell with vacuum, 7 steps): from 2.9 min (72 atoms, 21 k-points) to 4.6 min (72 atoms, 30 k-points) on 16 vCPUs (AMD EPYC), summing to 12 min.", "r²SCAN single point, 6 runs (spin-polarised): from 93 s (18 atoms, 1,120 k-points) to 6.0 min (54 atoms, 80 k-points, cell with vacuum) on 16 vCPUs (AMD EPYC), summing to 19 min.", "Together these used 11 vCPU-hours.", "These runs were for 3 cuts of its faces together."]}}